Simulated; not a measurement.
{"series": "Si in place of Al at the grain boundaries of Al3Sc (L12)", "what_changes": "the boundary", "about": "These values are gathered from the members' own records, and the series may have further members that aren't given here. A pair of members is compared in the methods that have both. The methods disagree on it if two put it in opposite orders, each by more than any stated margin, and it's otherwise too close to tell if one is within that margin. Signs are counted likewise. A percentage is null where the mean size is within the margin. Agreement between methods doesn't show that they're right.", "quantities": [{"quantity": "segregation energy, in eV: the guest's lowest form at the boundary less its lowest in the bulk, so negative where it's bound", "methods_and_checks": ["r²SCAN relaxations, from a learned potential's search, with the other methods as single points on those structures, scaled to their own lattices. They're at 0 K, with one guest in a small periodic cell. A guest is kept to its named sort of site, in the bulk too, though it may prefer another. In our tests on 6 cases in conducting compounds, twice the area moved the lowest segregation energy by 0.03 eV on average (3% of the mean size, and at most 0.05 eV), and the change in the work of separation by 0.02 eV on average (2% of the mean size, and at most 0.03 eV). Harder searches on other potentials found a form over 0.05 eV lower, in the bulk or at the boundary, in 1 of 20 random cases, and on the faces in 1 of 20. The wider cells were of NiAl, RuAl and TiN, the searches were in those, ZrN and TaN, and neither had a silicide or an antisite. Too few measurements could be compared to pass or fail our segregation energies in conducting compounds. Against the only one, a loosely measured free energy in NiAl, r²SCAN bound the guest too strongly, by 438% of the measured size."], "members": [{"member": "Σ11 (113)[1-10] symmetric tilt boundary", "r²SCAN": -0.31, "PBEsol": -0.28, "RPBE": -0.29}, {"member": "Σ5 (210)[001] symmetric tilt boundary", "r²SCAN": -0.52, "PBEsol": -0.46, "RPBE": -0.47}, {"member": "Σ3 (112)[1-10] symmetric tilt boundary", "r²SCAN": -0.65, "PBEsol": -0.58, "RPBE": -0.58}, {"member": "Σ5 (310)[001] symmetric tilt boundary", "r²SCAN": -0.55, "PBEsol": -0.49, "RPBE": -0.5}], "agreement": {"margin": 0.05, "all methods": {"on_each_member's_sign": {"agree": 4, "disagree": 0}, "on_each_pair's_order": {"agree": 5, "disagree": 0, "too_close_to_tell": 1}}, "PBEsol against r²SCAN": {"on_each_member's_sign": {"agree": 4, "disagree": 0}, "on_each_pair's_order": {"agree": 5, "disagree": 0, "too_close_to_tell": 1}, "mean_difference": 0.055, "mean_absolute_difference_as_percent_of_the_mean_size": 10.8, "mean_absolute_difference_in_changes_between_members_as_percent_of_their_mean_size": 11.4}, "RPBE against r²SCAN": {"on_each_member's_sign": {"agree": 4, "disagree": 0}, "on_each_pair's_order": {"agree": 5, "disagree": 0, "too_close_to_tell": 1}, "mean_difference": 0.0475, "mean_absolute_difference_as_percent_of_the_mean_size": 9.4, "mean_absolute_difference_in_changes_between_members_as_percent_of_their_mean_size": 14.3}}}, {"quantity": "change in the ideal work of separation, in eV for each guest, when the boundary is parted into two free faces, with the guest in its lowest form on or just under either face", "methods_and_checks": ["r²SCAN relaxations, from a learned potential's search, with the other methods as single points on those structures, scaled to their own lattices. They're at 0 K, with one guest in a small periodic cell. A guest is kept to its named sort of site, in the bulk too, though it may prefer another. In our tests on 6 cases in conducting compounds, twice the area moved the lowest segregation energy by 0.03 eV on average (3% of the mean size, and at most 0.05 eV), and the change in the work of separation by 0.02 eV on average (2% of the mean size, and at most 0.03 eV). Harder searches on other potentials found a form over 0.05 eV lower, in the bulk or at the boundary, in 1 of 20 random cases, and on the faces in 1 of 20. The wider cells were of NiAl, RuAl and TiN, the searches were in those, ZrN and TaN, and neither had a silicide or an antisite. Too few measurements could be compared to pass or fail our changes to cohesion in conducting compounds. r²SCAN had the right sign for 0 of 2 guests that mechanical tests find to strengthen NiAl's boundaries, or for 2 of 2 with the guest left where the cut finds it. No other compound was checked."], "members": [{"member": "Σ11 (113)[1-10] symmetric tilt boundary", "r²SCAN": -0.56, "PBEsol": -0.45, "RPBE": -0.48}, {"member": "Σ5 (210)[001] symmetric tilt boundary", "r²SCAN": -0.28, "PBEsol": -0.18, "RPBE": -0.24}, {"member": "Σ3 (112)[1-10] symmetric tilt boundary", "note": "In r²SCAN, on the faces, the cell without the guest is magnetic, which may be an artefact. ", "r²SCAN": -0.27, "PBEsol": -0.19, "RPBE": -0.25}, {"member": "Σ5 (310)[001] symmetric tilt boundary", "r²SCAN": -0.27, "PBEsol": -0.17, "RPBE": -0.24}], "agreement": {"margin": 0.05, "all methods": {"on_each_member's_sign": {"agree": 4, "disagree": 0}, "on_each_pair's_order": {"agree": 3, "disagree": 0, "too_close_to_tell": 3}}, "PBEsol against r²SCAN": {"on_each_member's_sign": {"agree": 4, "disagree": 0}, "on_each_pair's_order": {"agree": 3, "disagree": 0, "too_close_to_tell": 3}, "mean_difference": 0.0975, "mean_absolute_difference_as_percent_of_the_mean_size": 28.3, "mean_absolute_difference_in_changes_between_members_as_percent_of_their_mean_size": 10.2}, "RPBE against r²SCAN": {"on_each_member's_sign": {"agree": 4, "disagree": 0}, "on_each_pair's_order": {"agree": 3, "disagree": 0, "too_close_to_tell": 3}, "mean_difference": 0.0425, "mean_absolute_difference_as_percent_of_the_mean_size": 12.3, "mean_absolute_difference_in_changes_between_members_as_percent_of_their_mean_size": 21.6}}}]}